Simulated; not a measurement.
{"material": "amorphous Si₇₉N₁₁C₁₀ at 2.364 g/cm³", "nominal_atomic_percent": {"C": 10.0, "N": 11.0, "Si": 79.0}, "how_its_cells_were_made": "Learned potentials (NEPs) cooled 6 melts of about 100 atoms (starting temperature 3100 to 3500 K) at 6.7 to 120 K/ps, at the stated density. Of several coolings of each, the amorphous one of lowest energy was annealed by the learned potential PET-MAD. The amorphous ones were 1 from NEP89 and 5 from the NEP fitted to PBEsol. VASP, in r²SCAN+rVV10 without spin, then relaxed each glass's atoms at 0 K. Springs hindered gas molecules from forming while it was hot. The density is an input. So fast a quench leaves far more dangling bonds than a real film has, and the composition may really crystallise or unmix.", "cell": "Number 2 of 6. One cell's values scatter about the glass's.", "atoms_in_the_cell": {"C": 10, "N": 12, "Si": 80}, "structure": {"method": "A learned potential's quench, last relaxed in r²SCAN+rVV10 by our DFT code.", "cubic_cell_side_angstrom": 12.121, "positions_angstrom": {"C": [[4.76, 8.08, 11.62], [5.82, 10.31, 3.71], [0.07, 10.78, 9.78], [7.15, 1.34, 10.3], [4.28, 8.32, 2.58], [5.54, 3.1, 9.3], [6.05, 10.88, 10.93], [7.21, 2.35, 1.98], [4.19, 10.89, 1.16], [3.06, 5.88, 0.96]], "N": [[6.83, 1.03, 7.22], [6.7, 9.34, 1.17], [3.09, 10.89, 10.58], [4.02, 6.73, 9.18], [12.01, 8.99, 11.84], [2.45, 10.76, 7.86], [2.35, 8.83, 0.51], [4.74, 9.36, 9.06], [1.3, 11.5, 0.32], [4.67, 0.19, 8.75], [2.06, 8.56, 9.9], [10.66, 11.23, 0.5]], "Si": [[0.77, 1.88, 2.4], [2.52, 11.21, 4.39], [7.73, 10.24, 10.27], [10.0, 1.74, 8.4], [6.72, 3.83, 0.88], [8.31, 5.52, 7.52], [8.18, 6.81, 0.11], [5.15, 8.18, 6.5], [7.88, 5.6, 2.1], [12.02, 10.73, 11.69], [6.18, 12.11, 5.94], [8.66, 8.69, 5.05], [9.07, 4.52, 3.88], [2.79, 8.02, 6.01], [9.77, 0.59, 0.25], [3.22, 0.23, 7.72], [5.51, 4.11, 5.72], [11.54, 0.79, 5.56], [5.09, 4.38, 8.01], [4.57, 4.84, 0.18], [6.01, 1.33, 8.78], [4.08, 10.18, 2.92], [4.02, 3.5, 10.37], [10.96, 9.58, 8.73], [10.94, 5.74, 4.63], [11.52, 10.69, 6.52], [4.31, 0.69, 0.91], [1.22, 4.62, 10.09], [7.85, 3.91, 5.84], [6.13, 8.77, 2.7], [10.35, 6.28, 11.71], [3.66, 7.18, 3.95], [10.82, 2.51, 1.4], [11.13, 5.55, 9.61], [1.93, 2.42, 10.56], [2.3, 5.7, 2.73], [4.64, 10.93, 9.78], [1.75, 10.1, 6.36], [2.99, 5.44, 8.65], [1.95, 3.59, 3.75], [6.26, 0.43, 11.69], [11.18, 8.07, 0.98], [7.31, 7.14, 3.76], [0.44, 12.05, 3.67], [3.62, 7.73, 0.94], [5.51, 1.74, 2.72], [6.31, 8.73, 8.55], [11.63, 7.3, 7.99], [8.78, 0.42, 10.17], [1.48, 1.61, 8.43], [5.56, 6.36, 5.09], [1.5, 6.24, 6.97], [2.71, 10.5, 0.15], [12.09, 6.42, 2.61], [12.06, 2.62, 6.97], [0.59, 4.46, 5.6], [3.79, 8.21, 9.96], [4.11, 2.7, 4.43], [11.5, 4.82, 0.95], [1.31, 8.12, 11.43], [1.91, 1.06, 0.46], [1.87, 10.26, 9.45], [1.43, 5.8, 12.04], [5.82, 6.39, 9.01], [9.24, 4.04, 9.16], [8.95, 2.43, 2.93], [5.97, 6.58, 11.35], [10.12, 10.56, 4.07], [8.39, 1.69, 6.63], [8.21, 9.14, 0.34], [9.86, 7.03, 6.38], [6.41, 9.81, 5.45], [5.42, 9.77, 0.14], [7.67, 0.53, 1.44], [11.85, 0.07, 8.56], [6.62, 11.97, 3.53], [9.31, 0.71, 4.64], [9.97, 10.03, 1.64], [7.16, 3.25, 10.45], [3.93, 0.6, 5.51]]}}, "density": {"method": "It's an input.", "g_per_cm3": 2.36}, "pressure": {"method": "The static pressure at that density, in r²SCAN+rVV10 by our DFT code.", "known_error": "It was within 1.5 GPa of VASP's in 19 films. It depends on the quench, and isn't a prediction of a deposited film's stress.", "gpa": -3.0}, "thermal_conductivity": {"method": "Calculated by the harmonic theory of Allen and Feldman, in r²SCAN+rVV10 without spin, by our plane-wave PAW DFT code. That relaxed the cell's atoms again at its volume, to 0.003 eV/Å, and found its force constants by perturbation theory, at 500 eV and the k-point (¼, ¼, ¼). They were interpolated to 4×4×4 wavevectors. The long-ranged forces of the Born charges are left out in this cell, where the filled and empty levels at that k-point, which may be a defect's, lie within 0.5 eV, and the levels there are smeared by 0.05 eV. A mode's diffusivity sums its couplings to the others by the heat flux, and we gave that sum's delta function a Gaussian's standard deviation of 1.2 meV, which is four spacings of the lower half of the modes. The modes have Bose–Einstein statistics, and the structure is frozen at every temperature. Anharmonicity, the long free paths of sound waves, any electrons' heat and a film's interfaces are left out.", "known_error": "It failed its check, and can read far too low. For 17 films of silicon nitride, silicon and carbon at room temperature, it gave a median 0.7 of the measured value, and 0.4 to 1.0 for eight in ten. It told them apart no better than one constant does. Hydrogenated silicon came out at a third of the measured value, and a bulk diamond-like carbon at under a tenth. Three carbon films read 0.8 to 1.5 at room temperature, and 0.4 to 0.9 at 100 K.", "cautions": ["Some of these results are doubtful; see the notes after them."], "at_300_k_w_per_m_k": 0.702, "along_x_y_and_z_at_300_k_w_per_m_k": [0.654, 0.737, 0.715], "by_temperature_w_per_m_k": {"100 K": 0.388, "150 K": 0.534, "200 K": 0.619, "250 K": 0.67, "300 K": 0.702, "400 K": 0.738, "500 K": 0.756, "600 K": 0.767}, "notes_on_the_results": {"cautions": ["In this cell, halving or doubling the Gaussian changes the value at 100 K by 12%."]}}, "run_times": ["r²SCAN+rVV10 relaxation, perturbation theory and Allen–Feldman sums in our DFT code (102 atoms): 695 s on 16 vCPUs (AMD EPYC)."]}